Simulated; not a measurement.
{"formula": "Ga2Te5", "space_group": "I4/m", "property": "point defect", "of": {"defect": "As on Te's site", "site": ["Te", "8h", 0.1855, 0.3303, 0]}, "method": {"name": "r²SCAN+rVV10 supercell at one k-point, searched from several starting structures in PBEsol, corrected for its size, and set against HSE06's band edges", "program": "VASP 6.6.1, with our DFT code for the band edges and the permittivity, and pydefect 0.10.1 for the correction", "known_error": "Twenty-four acceptors' levels were 0.26 eV from measured ones on average, and mostly too deep; formation energies were 0.5 eV off for Schottky and Frenkel pairs, nearly all in halides, and a like calculation of neutral oxygen vacancies was 0.8 eV off."}, "notes": ["Charges from +1 to −1 were calculated, in a supercell of 56 atoms whose images lie 13.2 Å apart. There, at one mean-value k-point, away from Γ, VASP relaxed seven defect structures with PBEsol, and then, with r²SCAN+rVV10, the best at each charge that the defect held. A relaxation stops, often at its first step in the second functional, once it is predicted to gain under 4 meV more in the first or 8 meV in the second, and that gain is counted. One that runs out of steps may have up to 50 meV left. The size correction (after Kumagai and Oba) uses a static permittivity of 13 to 27 by axis. Of two sites it is on the one that is lowest at a charge of −1, by 0.33 eV in PBEsol. Its other charges were started only there, and on another site its levels may differ.", "Only the nearest neighbours are listed, so longer bonds may be left out.", "The remaining notes are on the crystal's structure and ground state.", "Without spin–orbit coupling, a narrow gap in r²SCAN+rVV10 of a compound of Sb, Te, Hg or Tl can be too wide as well as too narrow."], "caution": "The crystal's structure or ground state is in some doubt; see the notes after the results.", "values": {"host_band_gap_eV": 1.51, "stable_charges": [0, -1], "transition_levels": [{"charges": "0/-1", "above_valence_band_eV": 0.01, "below_conduction_band_eV": 1.5, "kind": "shallow acceptor"}], "formation_energy_with_fermi_level_at_valence_band_top_eV": {"0": 1.2, "-1": 1.21}, "formation_energy_with_fermi_level_in_mid_gap_eV": 0.45, "growth_for_these_energies": {"favours_the_defect": "most", "chemical_potentials_from_elements_at_0_K_eV": {"As": 0.0, "Te": -0.05}, "in_equilibrium_with": ["elemental As", "solid Ga₂Te₃ from the Materials Project"]}}, "structure": {"cell": {"a": 8.004, "c": 6.862}, "sites": [["Ga", "4d", 0, 0.5, 0.25], ["Te", "2a", 0, 0, 0], ["Te", "8h", 0.1855, 0.3303, 0]], "relaxed_in": "r²SCAN+rVV10", "starting_structure": "a calculated one from the Materials Project"}, "ground_state": {"method": "r²SCAN+rVV10", "program": "our DFT code", "energy_above_hull_meV_per_atom": 0, "magnetic_order": "none"}, "notes_on_the_results": {"notes": ["Aligned by the mean electrostatic potential, HSE06's valence-band top lies 0.17 eV below r²SCAN+rVV10's, and its conduction-band bottom 0.18 eV above r²SCAN+rVV10's, whose gap is 1.17 eV with the supercell's settings. These values leave out spin–orbit coupling, which narrows the ground state's gap by 0.05 eV. Unless it is said below, a deep level stays put while those edges move, so its depth changes by that edge's shift.", "The level (0/−1) is shallow: no deeper state of its hole was found by a search that began in PBEsol, and a hydrogen-like model with a calculated band mass of 0.44 free-electron masses binds it by roughly 0.014 eV.", "At a charge of −1, it has 2 Ga at 2.46 Å and 1 Te at 2.68 Å, where Te had 2 Ga at 2.64 Å and 1 Te at 3.03 Å.", "With the Fermi level less than 0.30 eV below the conduction-band bottom its energy is below zero, so it would form until it had pushed the Fermi level back.", "The remaining notes are on the crystal's structure and ground state.", "Only estimates put some other structures of this formula higher, so one may still be lower. They rest on stored DFT results in our DFT code's r²SCAN, shifted by a fit to the scale of our DFT code's r²SCAN+rVV10. Only the shift depends on structures that a learned potential relaxed."]}, "run_times": {"this_property": ["Our DFT code, r²SCAN single point, 2 runs (7 atoms): 4 s (45 k-points) and 6 s (192 k-points) on 4 vCPUs (AMD EPYC).", "Our DFT code, r²SCAN single point with band energies, 3 runs (7 atoms): from 6 s (45 k-points, bands at 30 k-points) to 7 s (108 k-points, bands at 4 k-points) on 4 vCPUs (AMD EPYC), summing to 20 s.", "Our DFT code, HSE06 single point with band energies (7 atoms, 4×4×4 k-mesh, bands at 3 k-points): 37 s on 16 vCPUs (AMD EPYC).", "Our DFT code, r²SCAN DFPT Γ-point phonons, permittivity and Born charges with their ground state (7 atoms, 96 k-points, 7×7×7 k-mesh for the density and further k-points of its own for the field's response): 48 s on 16 vCPUs (AMD EPYC).", "pydefect, finite-size charge corrections, 6 runs: 2 to 3 s each on 4 vCPUs (AMD EPYC), summing to 14 s.", "Its runs, timed or not, include those on the perfect crystal, and any on an element, but not those behind its hull of competing phases."]}}